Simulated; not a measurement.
{"formula": "Ca2Al(SO4)2ClF2·4H2O", "space_group": "I4/m", "property": "Seebeck coefficient against doping and temperature", "of": {"carriers": "electrons"}, "method": {"name": "Boltzmann equation at a constant relaxation time, on r²SCAN's bands with spin–orbit coupling", "program": "The DFT code and BoltzTraP2 26.3.1", "known_error": "In our only tests with gaps over 1 eV in r²SCAN, on three oxides and TiCoSb, whose gaps reach 2.2 eV, it fell short of all 14 measured coefficients, typically by a third."}, "notes": ["BoltzTraP2 interpolated the bands from 69 k-points that symmetry leaves distinct, and misses further points near the edges by about 1 meV.", "Each mass is that of one parabolic band with as many electrons and the same conductivity or Seebeck coefficient.", "The values without an axis are for grains of all orientations side by side.", "While one sign of carrier conducts, the coefficient depends on how the relaxation time changes with energy, and not on its length. The second set of values has scattering in proportion to the density of states, which in doped crystals missed measurements by more, nearly always falling short, and sometimes had the wrong sign.", "The highest power factor is sought among the dopings of 10¹⁷ to 10²¹ per cm³ that give the coefficient the carriers' own sign, and leave the Fermi level within 0.5 eV of the gap.", "Doping only moves the Fermi level in the static crystal's bands, which is crude at 10²¹ per cm³. Phonon drag and polarons are left out, and whether the crystal can be so doped or so heated isn't calculated.", "The remaining notes are on the crystal's structure and ground state.", "The gap in r²SCAN is typically 20 to 30% too narrow, by our tests."], "caution": "Some of these results are doubtful; see the notes after them.", "structure": {"cell": {"a": 6.842, "c": 13.266}, "sites": [["Ca", "4e", 0, 0, 0.2997], ["Al", "2a", 0, 0, 0], ["H", "16i", 0.1062, 0.3371, 0.0601], ["S", "4d", 0, 0.5, 0.25], ["Cl", "2b", 0, 0, 0.5], ["O", "8h", 0.0502, 0.2759, 0], ["O", "16i", 0.067, 0.6631, 0.3148], ["F", "4e", 0, 0, 0.1323]], "relaxed_in": "r²SCAN", "starting_structure": "a measured one from the Crystallography Open Database"}, "values": {"net_doping_per_cm3": [1e+18, 1e+19, 1e+20, 1e+21], "seebeck_coefficient_microvolt_per_K": {"300 K": [-408, -216, -70, null], "600 K": [-498, -302, -127, null], "900 K": [-551, -354, -169, null]}, "seebeck_coefficient_with_scattering_by_density_of_states_microvolt_per_K": {"300 K": [-358, -174, -46, null], "600 K": [-450, -256, -91, null], "900 K": [-502, -306, -127, null]}, "seebeck_coefficient_by_axis_microvolt_per_K": {"a": {"300 K": [-408, -216, -70, null], "600 K": [-497, -302, -126, null], "900 K": [-551, -354, -169, null]}, "c": {"300 K": [-408, -216, -70, null], "600 K": [-498, -302, -127, null], "900 K": [-551, -354, -170, null]}}, "conductivity_over_relaxation_time_1e18_per_ohm_m_s": {"300 K": [0.054, 0.54, 5.2, null], "600 K": [0.053, 0.53, 5.2, null], "900 K": [0.052, 0.52, 5.1, null]}, "conductivity_over_relaxation_time_by_axis_1e18_per_ohm_m_s": {"a": {"300 K": [0.054, 0.53, 5.2, null], "600 K": [0.052, 0.52, 5.1, null], "900 K": [0.051, 0.51, 5.0, null]}, "c": {"300 K": [0.055, 0.55, 5.4, null], "600 K": [0.054, 0.54, 5.3, null], "900 K": [0.053, 0.53, 5.2, null]}}, "fermi_level_above_the_conduction_band_bottom_eV": {"300 K": [-0.06, 0.01, 0.15, null], "600 K": [-0.17, -0.04, 0.13, null], "900 K": [-0.3, -0.12, 0.11, null]}, "conductivity_mass_in_electron_masses": {"300 K": [0.52, 0.52, 0.54, null], "600 K": [0.53, 0.53, 0.55, null], "900 K": [0.54, 0.55, 0.56, null]}, "seebeck_mass_in_electron_masses": {"300 K": [0.51, 0.51, 0.52, null], "600 K": [0.52, 0.52, 0.52, null], "900 K": [0.52, 0.52, 0.52, null]}, "highest_power_factor_over_relaxation_time_1e10_W_per_m_K2_s": {"300 K": 3.0, "600 K": 8.3, "900 K": 15}, "doping_at_that_power_factor_per_cm3": {"300 K": 3e+19, "600 K": 9e+19, "900 K": 2e+20}, "seebeck_coefficient_at_that_power_factor_microvolt_per_K": {"300 K": -130, "600 K": -132, "900 K": -133}, "gap_of_these_bands_eV": 6.28}, "ground_state": {"method": "r²SCAN", "program": "dft", "energy_above_hull_meV_per_atom": 2, "magnetic_order": "none"}, "notes_on_the_results": {"notes": ["The bands have a gap of 6.28 eV, against a gap of 6.32 eV without spin–orbit coupling.", "Within 0.3 eV of their bottom, the conduction bands have minima at Γ (one valley).", "A null Seebeck coefficient at one doping is where the Fermi level would lie over 0.5 eV beyond the gap, which wasn't calculated."]}, "run_times": {"this_property": ["r²SCAN+SOC single point with band energies, 3 runs (28 atoms, 32 k-points): from 19 s (bands at 21 k-points) to 31 s (bands at 56 k-points) on 16 vCPUs, summing to 71 s.", "BoltzTraP2, band interpolation and Boltzmann transport (28 atoms, 10 bands, 69 irreducible k-points): 4 s on 4 vCPUs (AMD EPYC).", "BoltzTraP2, band interpolation and search for valleys (28 atoms, 10 bands, 69 irreducible k-points): 2 s on 4 vCPUs (AMD EPYC).", "Together these used 19 vCPU-minutes."]}}